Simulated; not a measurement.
{"step": "AlH2* → AlH* + H*", "face": "W(110)", "about": "Part of a network of reactions for the thermal atomic layer deposition of W on itself. The slab was cut from the crystal at rev-vdW-DF2's lattice (a = 3.172 Å), and is 6.7 Å thick, with its lowest 50% of atoms held. In rev-vdW-DF2's tests of this slab with Cl, CO and an adatom, a finer k-mesh than the energies' moved an energy of adsorption by up to 0.04 eV (2.1%), a wider cell (where the site was the same) by 0.010 eV (0.5%), and more held layers by 0.02 eV (0.8%), where the percentages are of those energies' mean size.", "method": "Plane-wave PAW DFT in our DFT code. rev-vdW-DF2 made the structures and vibrations, from starts that learned potentials proposed, and r²SCAN+rVV10, optB88-vdW and RPBE are single points on those structures. optB88-vdW is close kin to rev-vdW-DF2, so their agreement shows little, and RPBE has no dispersion, so it binds large fragments too weakly. A star marks what is adsorbed. Each fragment is alone in its cell on a clean face, where a film that grows is crowded and rough. Energies are electronic, with no zero-point energy unless they say so. The slab is W64, with its lowest 32 atoms held, in a cell of 1.14 nm² by 22.5 Å, with a dipole correction. Its k-mesh is 3×3 for structures and 3×3 for energies, which are extrapolated from a Gaussian smearing of 0.2 eV. Each energy had a search for lower electronic states. rev-vdW-DF2's also tested for a magnet, and the other methods have spin only where it found one. Wavenumbers are with the slab held still, so by the reduced mass the stretch of a bond to one of its atoms is too low, by up to about half where that atom is much the lighter. Reactants and products are each at their lowest found, and apart, from runs that aren't among those timed here. Atoms count as bonded within 1.22 times the sum of their covalent radii plus 0.1 Å, and hollows of different stacking aren't told apart.", "search": "The learned potential PET-MAD began 18 scans and 40 guesses with the bonds half made, and refined the lowest, which it also tried at 24 other places. Another learned potential climbed from 32 copies of the lowest tops. DFT tried 2 of the lowest paths, and a lower one may exist. Moves between sites and conformers are taken to be faster than the step. One calculator jumped between all these structures, which is the likely cause of any warning on its trajectory's energy.", "known_errors": ["Against 15 barriers of small molecules on Ru, Rh, Ir and NiAl, derived from measurements (three are those of functionals that match molecular beams, one of them RPBE), the mean absolute error was 0.41 eV (46% of the mean size) in rev-vdW-DF2, 0.50 (55%) in r²SCAN+rVV10, 0.35 (39%) in optB88-vdW and 0.16 (18%) in RPBE. On average rev-vdW-DF2 put the 7 from the gas 0.56 eV (77%) too low, the 5 splittings on the surface 0.29 eV (31%) too low and the 3 recombinations 0.28 eV (22%) too high. In rev-vdW-DF2, 29 differences between them of over 0.2 eV (0.87 on average) were 58% off, and 86% had the right sign. So rev-vdW-DF2 missed our pass mark (0.2 eV and 25%, with differences under 50% off and 85% right in sign). RPBE met it. Trends between faces are barely tested. No measured case had a halogen, a precursor or a large ligand, or was on Mo or a silicide.", "In all 26 whole reactions that were checked against tabulated enthalpies (of metal halides, carbonyls and RuO₄), all four methods put the way from the gaseous precursor to the film too far uphill, by a mean 1.6 to 1.9 eV a molecule (47% to 57% of the mean size). Their spread doesn't show this error, and how it's shared among the steps is unknown.", "A random 162 steps were searched again on PET-MAD alone, about three times as hard and from another seed. In rev-vdW-DF2 its top was over 0.1 eV lower (about 14% of a typical barrier) in 24, and that much higher in 11. Only 10 of the lower ones were converged saddles that lead to the products, and those were at most 0.5 eV lower.", "As a test of the program alone, VASP made r²SCAN+rVV10 single points on the same structures for 1099 steps of smaller fragments without spin. Its barriers differed from our DFT code's by a mean 0.004 eV (0.6% of their mean size), and by at most 0.03."], "outcome": "The top is a saddle that was converged on DFT's forces, with a negative curvature along its mode. DFT relaxations from its two sides gave the structures before and after it. Those could stop at 0.05 eV/Å, so either may be a shelf and no true minimum.", "top_above_the_reactants_eV": {"rev-vdW-DF2": 0.08, "r²SCAN+rVV10": 0.07, "optB88-vdW": 0.11, "RPBE": 0.09, "range": "0.04 eV, of values near zero (0.04 eV without RPBE)"}, "reaction_energy_eV": {"rev-vdW-DF2": -0.17, "r²SCAN+rVV10": -0.24, "optB88-vdW": -0.1, "RPBE": -0.06, "range": "0.18 eV, 126% of their mean size (0.14 eV without RPBE)", "signs": "agree"}, "rates": {"about": "By transition-state theory, at kT/h over the highest in free energy of the top and the two sides, with no tunnelling, diffusion or count of equivalent paths. Where two fragments meet, a constant is per site, and is to be multiplied by both coverages. The adsorbate's atoms vibrate harmonically on a rigid slab, with imaginary modes and those under 50 cm⁻¹ raised to that, which understates the entropy of what is loosely bound.", "°C": [200, 300, 400], "forward": {"rev-vdW-DF2_zero_point_change_to_the_top_eV": -0.06, "rev-vdW-DF2_prefactor_over_the_top_at_300_°C_per_s": "7.4e+12", "log10_rate_constant_per_s": {"rev-vdW-DF2": [12.6, 12.7, 12.8], "r²SCAN+rVV10": [12.7, 12.8, 12.9], "optB88-vdW": [12.3, 12.5, 12.6], "RPBE": [12.5, 12.6, 12.7], "range": [0.4, 0.3, 0.3], "range_without_RPBE": [0.4, 0.3, 0.3]}}, "backward": {"rev-vdW-DF2_zero_point_change_to_the_top_eV": -0.05, "rev-vdW-DF2_prefactor_over_the_top_at_300_°C_per_s": "1.1e+13", "log10_rate_constant_per_s": {"rev-vdW-DF2": [10.8, 11.3, 11.6], "r²SCAN+rVV10": [10.2, 10.8, 11.2], "optB88-vdW": [11.3, 11.7, 12.0], "RPBE": [11.9, 12.2, 12.4], "range": [1.7, 1.4, 1.2], "range_without_RPBE": [1.1, 0.9, 0.8]}}}, "in_rev-vdW-DF2": {"apart": {"AlH2*": "Al to 4 W; H to 1 W", "AlH*": "Al to 4 W; H to 1 W", "H*": "H to 3 W"}, "along_the_path": {"before": {"eV_against_the_top_on_the_structures_mesh": -0.09, "parting_Al1–H3_Å": 1.79, "bonded": "Al to 4 W; H to 1 W"}, "top": {"eV_against_the_top_on_the_structures_mesh": 0.0, "parting_Al1–H3_Å": 2.13, "bonded": "Al to 4 W; H to 1 W"}, "after": {"eV_against_the_top_on_the_structures_mesh": -0.19, "parting_Al1–H3_Å": 3.42, "bonded": "Al to 4 W; H to 3 W"}}, "at_the_top": {"bonds_to_the_slab_Å": {"Al1–W(s)": [2.6, 2.68, 2.95, 3.12], "H3–W(s)": [1.82]}, "own_bonds_Å": {"Al1–H2": 1.59}, "bader_charge_e": 0.29, "bader_charges_e": {"Al1": 1.44, "H2": -0.68, "H3": -0.46}, "work_function_eV": {"clean": 5.02, "with_it": 5.09}, "d_band_centre_of_the_bonded_atoms_when_clean_eV": 0.0, "largest_move_of_a_slab_atom_Å": 0.08, "wavenumbers_cm-1": "497i 101 172 304 348 387 442 1591 1872", "structure_Å": "Al1 0.00 0.00 2.08; H2 -0.13 0.05 3.66; H3 0.23 2.06 1.58; W(s) -1.04 -1.33 0.01; W(s) -1.96 1.26 0.01; W(s) 1.72 -1.28 0.06; W(s) 0.86 1.35 0.03"}}, "run_times": ["a search for a fragment's poses with the learned potential PET-MAD (67 atoms): 111 s on 16 vCPUs (Intel Xeon).", "a search for a step's saddles with the learned potential PET-MAD (67 atoms): 620 s on 16 vCPUs (AMD EPYC).", "rev-vdW-DF2 search for a saddle and its ends in our DFT code, with the learned potential PET-MAD choosing the steps (67 atoms): 969 s on 16 vCPUs (AMD EPYC).", "rev-vdW-DF2 relaxation of a slab in our DFT code (64 atoms): 78 s on 16 vCPUs (Intel Xeon).", "rev-vdW-DF2 single point on a slab in our DFT code, with a search for lower electronic states, 3 runs (64 to 67 atoms): 35 to 425 s each on 16 vCPUs (AMD EPYC, Intel Xeon).", "r²SCAN+rVV10 single point on a slab in our DFT code, with a search for lower electronic states, 2 runs (64 to 67 atoms): 144 to 196 s each on 16 vCPUs (AMD EPYC, Intel Xeon).", "optB88-vdW single point on a slab in our DFT code, with a search for lower electronic states, 2 runs (64 to 67 atoms): 57 to 75 s each on 16 vCPUs (AMD EPYC).", "RPBE single point on a slab in our DFT code, with a search for lower electronic states, 2 runs (64 to 67 atoms): 29 to 36 s each on 16 vCPUs (AMD EPYC).", "searches for saddles and their ends with a learned potential, and not DFT (67 atoms): 11 s on one shared H100.", "rev-vdW-DF2 force constants of an adsorbate by finite differences in our DFT code (67 atoms): 563 s on 16 vCPUs (Intel Xeon)."]}